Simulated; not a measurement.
{"formula": "Ba2In2O5", "space_group": "Ima2", "property": "point defect", "of": {"defect": "interstitial In"}, "method": {"name": "HSE06 supercell at one k-point, with the atoms held where r²SCAN left them after a search in PBEsol, and corrected for its size", "program": "VASP 6.6.1, with our DFT code for the band gap and the permittivities, and pydefect 0.10.1 for the correction", "known_error": "This sort of defect wasn't checked systematically, but donors' levels deeper than 0.1 eV were 0.3 eV from measured ones on average, and anion vacancies' 0.5 eV."}, "notes": ["Charges from +3 to +1 were calculated, in a supercell of 90 atoms whose images lie 12.6 Å apart. There, at one mean-value k-point, away from Γ, VASP relaxed eight defect structures with PBEsol, and then, with r²SCAN, the best at each charge that the defect held. A relaxation stops, often at its first step in the second functional, once it is predicted to gain under 4 meV more in the first or 8 meV in the second, and that gain is counted. One that runs out of steps may have up to 50 meV left. The size correction (after Kumagai and Oba) uses a static permittivity of 13.0 to 16.7 by axis.", "Only its likeliest places were calculated, so a lower one may have been missed. Only the nearest neighbours are listed, so longer bonds may be left out.", "The remaining notes are on the crystal's structure and ground state.", "The gap of an oxide of Zn, Cd, In or tetravalent Sn in r²SCAN is often half the real one."], "caution": "Some of these results are doubtful; see the notes after them.", "values": {"host_band_gap_eV": 2.19, "stable_charges": null, "transition_levels": [{"charges": "+3/+1", "above_valence_band_eV": 1.76, "below_conduction_band_eV": 0.42}, {"charges": "+1/0", "above_valence_band_eV": null, "below_conduction_band_eV": null}]}, "structure": {"cell": {"a": 16.709, "b": 6.135, "c": 5.983}, "sites": [["Ba", "8c", 0.1089, 0.0153, 0], ["In", "4a", 0, 0, 0.4952], ["In", "4b", 0.25, 0.5633, 0.0263], ["O", "4b", 0.25, 0.6332, 0.3687], ["O", "8c", 0.0081, 0.7459, 0.2488], ["O", "8c", 0.1371, 0.0537, 0.4742]], "relaxed_in": "r²SCAN", "starting_structure": "a calculated one from the Materials Project"}, "ground_state": {"method": "r²SCAN", "program": "our DFT code", "energy_above_hull_meV_per_atom": 1, "magnetic_order": "none"}, "notes_on_the_results": {"notes": ["VASP then ran HSE06 on three of the defect's structures and on the perfect cell, with the atoms held. Those are the states that were stable in r²SCAN or might become so, and the hybrid hasn't tested any other charge. The valence-band top is the perfect cell's highest level, moved by r²SCAN's step from its k-point to the true top, and the gap of 2.2 eV is HSE06's by our DFT code.", "The study in r²SCAN has these doubts. No charge more negative than +1 was calculated. The defect may rearrange again to take more carriers, so which of those are stable isn't known. The hybrid ran only on its structures, so a level beside a charge of 0 isn't settled here either.", "As the Fermi level rises through the gap, the defect's charge seems to go from +3 to +1, then 0. (+3/+1) lies 1.76 eV above the valence-band top and 0.42 eV below the conduction-band bottom. It takes more than one electron at once (negative U), and there the charge +2 lies 0.25 eV higher by a hydrogen-like estimate. (+1/0) is shallow: no supercell had that charge, and a hydrogen-like model with a calculated band mass of 0.28 free-electron masses binds it by roughly 0.019 eV. No negative state was found to be stable in the gap.", "Counting from the valence-band top, the study from r²SCAN's energies, in the same gap, has (+3/+1) at 1.63 eV; (+1/0) shallow, about 0.019 eV from the conduction-band bottom by a hydrogen-like model. Not all of that study's levels are settled.", "At a charge of +3, it has 5 O at 2.16 to 2.23 Å. At a charge of +1, it has 3 O at 2.34 to 2.56 Å and 2 In at 2.77 to 2.81 Å.", "No run was made at a charge of 0, so a deeper state there isn't ruled out. No run was made at a negative charge, since the search stops where PBEsol shows no level of the defect's own for more electrons, so such a state isn't ruled out.", "The remaining notes are on the crystal's structure and ground state.", "Learned potentials relaxed some other structures of this formula and put them higher, and DFT didn't calculate them, so one may still be lower."]}, "run_times": {"this_property": ["Our DFT code, r²SCAN single point (18 atoms, 32 k-points): 19 s on 4 vCPUs (Intel Xeon Platinum 8375C).", "Our DFT code, HSE06 single point (18 atoms, 64 k-points): 1.8 min on 16 vCPUs (AMD EPYC).", "Our DFT code, r²SCAN single point with band energies (18 atoms, 64 k-points, bands at 4 k-points): 21 s on 4 vCPUs (AMD EPYC).", "Our DFT code, r²SCAN DFPT Γ-point phonons, permittivity and Born charges with their ground state (18 atoms, 72 k-points, further k-points of its own for the field's response): 2.1 min on 16 vCPUs (Intel Xeon).", "pydefect, finite-size charge corrections, 16 runs: 2 to 5 s each on 4 vCPUs, summing to 38 s.", "Its runs, timed or not, include those on the perfect crystal, and the semilocal search for the defect's structures."]}}